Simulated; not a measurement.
{"formula": "Cs2Ag2CaCl6", "space_group": "C2/m", "property": "effective masses", "method": {"name": "r²SCAN+rVV10 without spin–orbit coupling or phonons, as the bare bands' conductivity masses, averaged over each edge's carriers at 300 K", "program": "The DFT code and BoltzTraP2 26.3.1", "known_error": "In our tests against HSE06 with spin–orbit coupling, r²SCAN's mean masses were 8% off for the electrons of 12 semiconductors and 13% off for the holes of nine, which were mostly too light."}, "notes": ["A carrier's mass is the harmonic mean over directions.", "The distance to the next band is the least at one k-point, among the states within 0.1 eV of the edge.", "Coordinates of k are in the reciprocal axes of the conventional cell.", "The remaining notes are on the crystal's structure and ground state.", "r²SCAN+rVV10 puts Cu's and Ag's filled d levels too high, so such a compound's gap is typically 1 to 2 eV too narrow, and can close."], "structure": {"cell": {"a": 14.073, "b": 7.395, "c": 7.383, "beta": 119.62}, "sites": [["Cs", "4i", 0.2416, 0, 0.7012], ["Ag", "4i", 0.4177, 0, 0.2906], ["Ca", "2a", 0, 0, 0], ["Cl", "4i", 0.2208, 0, 0.1577], ["Cl", "8j", 0.0417, 0.2505, 0.2965]], "relaxed_in": "r²SCAN+rVV10", "starting_structure": "a calculated one from the Alexandria database"}, "values": {"electron_mass_mₑ": 0.49, "electron_masses_by_direction_mₑ": {"at 9° from a": 0.45, "along b": 0.46, "at 9° from the normal to the ab plane": 0.6}, "electron_density_of_states_mass_mₑ": 0.49, "effective_density_of_conduction_states_at_300_K_per_cm3": 8.5e+18, "conduction_bottom_at": "Γ", "distance_to_the_next_conduction_band_eV": 1.29, "hole_mass_mₑ": 2.0, "hole_masses_by_direction_mₑ": {"along b": 1.2, "at 15° from a": 1.7, "at 15° from the normal to the ab plane": 11}, "hole_density_of_states_mass_mₑ": 2.5, "effective_density_of_valence_states_at_300_K_per_cm3": 9.9e+19, "valence_top_at": "zone-boundary point k = (0, 0, 0.5)", "distance_to_the_next_valence_band_eV": 0.04}, "ground_state": {"method": "r²SCAN+rVV10", "program": "dft", "energy_above_hull_meV_per_atom": 56, "magnetic_order": "none"}, "run_times": {"this_property": ["r²SCAN+rVV10 single point with band energies, 5 runs (11 atoms, 3×3×3 k-mesh): from 7 s (bands at 55 k-points) to 16 s (bands at 320 k-points) on 16 vCPUs, summing to 62 s.", "BoltzTraP2, band interpolation and Boltzmann transport (11 atoms, 3 bands, 540 irreducible k-points): 4 s on 4 vCPUs (AMD EPYC).", "Together these used 17 vCPU-minutes."]}}